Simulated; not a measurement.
{"formula": "ErFe4Al9Si6", "space_group": "P4_2/nmc", "property": "orbital make-up of the electronic states", "method": {"name": "r²SCAN, with Löwdin's projections of the states", "program": "our DFT code", "known_error": "In our tests on 61 crystals, our DFT code and VASP agreed within 0.05 eV on a centre and 1 point on a share nine times in ten, but another choice of orbitals often changes a share by 10 to 60% of itself, and typically moves a centre by 0.1 eV, or by 0.3 for an early metal's d and 0.7 for a metal's p."}, "notes": ["Our DFT code projects the states on free atoms' orbitals, made orthogonal by Löwdin's method, and our own script averages over energy, so counts and shares are approximate.", "A shell's centre is the mean energy of the middle 80% of its filled states, over all its element's atoms, and its marks are the means around their 10% and 90% points. Its count includes its share of the bonds, so a formally empty shell has one too.", "Energies are from the Fermi level, and states are counted down to −12 eV, or −17 for Er 5d, Al 3p and Si 3p. A shell may have gaps between its marks, so its centre is a mean and needn't be a level. Weight in a distant band can pull a mark far out, and the centre too.", "Densities of states are of both spins, and are converged to about 5%, except beside narrow peaks and in dips. Those at the Fermi level are averaged over about 0.1 eV, so beside a steep edge they take in its tail.", "The rest of the states lies in shells that aren't named, such as most elements' outer s, or in no orbital, as between the atoms. Most metals' empty p shells aren't projected on, so their neighbours' counts and shares take in part of that weight.", "The d shell of Er is wide enough to take in part of the neighbours' states, so its weight in the filled states and at the Fermi level can be too high.", "The remaining notes are on the crystal's structure and ground state.", "Er is calculated as trivalent, with its 4f electrons held in the core, so their moment and levels are left out. Its PAW file is pslibrary's, regenerated with an added f projector that was set by agreement with VASP."], "caution": "The crystal's structure or ground state is in some doubt; see the notes after the results.", "values": {"filled_shells": {"Er 5d": {"electrons_per_atom": 2.5, "centre_eV": -3.3, "lower_mark_eV": -7.9, "upper_mark_eV": -0.7}, "Fe 3d": {"electrons_per_atom": 7.2, "centre_eV": -1.75, "lower_mark_eV": -3.9, "upper_mark_eV": -0.7}, "Al 3p": {"electrons_per_atom": 2.1, "centre_eV": -4.42, "lower_mark_eV": -9.9, "upper_mark_eV": -1.0}, "Si 3p": {"electrons_per_atom": 2.8, "centre_eV": -4.54, "lower_mark_eV": -8.9, "upper_mark_eV": -1.3}}, "states_at_the_fermi_level_per_eV_per_atom": 0.05, "mean_states_per_eV_per_atom_in_ranges_from_the_fermi_level": {"−1.5 to 0 eV": 0.72, "−0.3 to 0 eV": 0.14, "0 to 0.3 eV": 0.17, "0 to 1.5 eV": 0.25}, "shares_at_the_fermi_level_percent": {"Fe 3d": 40, "Si 3p": 22, "Al 3p": 15, "Er 5d": 7, "the rest": 17}, "states_at_the_fermi_level_per_eV_per_atom_of_its_element": {"Er 5d": 0.067, "Fe 3d": 0.1, "Al 3p": 0.016, "Si 3p": 0.036}}, "structure": {"origin_choice": 2, "cell": {"a": 8.584, "c": 15.049}, "sites": [["Er", "4d", 0.25, 0.25, 0.1639], ["Fe", "8f", 0.0052, 0.9948, 0.25], ["Fe", "8g", 0.25, 0.0282, 0.4999], ["Al", "4c", 0.75, 0.25, 0.5242], ["Al", "8g", 0.25, 0.068, 0.3394], ["Al", "8g", 0.25, 0.5935, 0.6475], ["Al", "16h", 0.0044, 0.5473, 0.4191], ["Si", "8g", 0.25, 0.0111, 0.8115], ["Si", "8g", 0.25, 0.1127, 0.9704], ["Si", "8g", 0.25, 0.5924, 0.1942]], "relaxed_in": "r²SCAN", "starting_structure": "a measured one from the Crystallography Open Database"}, "ground_state": {"method": "r²SCAN", "program": "our DFT code", "energy_above_hull_meV_per_atom": 0, "magnetic_order_without_4f_moments": "none"}, "notes_on_the_results": {"notes": ["Within 1.5 eV of the Fermi level the density of states, per eV and atom and averaged over about 0.1 eV, is highest (1.23) at −1.35 eV. It stays above half of that from −1.93 to −0.63 eV, which reaches beyond those 1.5 eV. Within 1.5 eV of the Fermi level it is lowest (0.049) at −0.05 eV.", "The remaining notes are on the crystal's structure and ground state.", "The ground state's bands, in r²SCAN, touch or overlap only slightly, and that functional can close a real gap."]}, "run_times": {"this_property": ["Our DFT code, r²SCAN single point with density of states (80 atoms, 48 k-points, 320-point k-mesh for the density of states): 4.7 min on 16 vCPUs (AMD EPYC)."]}}